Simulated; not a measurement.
{"formula": "C13H17NO3", "space_group": "P-1", "property": "effective masses", "method": {"name": "r²SCAN+rVV10 without spin–orbit coupling or phonons, as the bare bands' conductivity masses, averaged over each edge's carriers at 300 K", "program": "The DFT code and BoltzTraP2 26.3.1"}, "notes": ["A carrier's mass is the harmonic mean over directions.", "The distance to the next band is the least at one k-point, among the states within 0.1 eV of the edge.", "A density-of-states mass gives the effective density of states at 300 K, and can lie under the conductivity mass where a band isn't parabolic.", "Values are capped at 50 mₑ. A heavier mass is only rough, and the interpolation's noise can make it far too light.", "Coordinates of k are in the reciprocal axes of the conventional cell.", "The remaining notes are on the crystal's structure and ground state.", "In a crystal of molecules, the gap in r²SCAN+rVV10 was typically 35 to 45% narrower than by G₀W₀ in our tests."], "values": {"electron_mass_mₑ": 4.3, "electron_masses_by_direction_mₑ": {"at 23° from [110]": 3.1, "at 8° from [101]": 4.7, "at 15° from [1−1−1]": 6.3}, "electron_density_of_states_mass_mₑ": 3.6, "effective_density_of_conduction_states_at_300_K_per_cm3": 1.7e+20, "conduction_bottom_at": "zone-boundary point k = (0, 0.5, 0)", "distance_to_the_next_conduction_band_eV": 0.28, "hole_mass_mₑ": 10, "hole_masses_by_direction_mₑ": {"at 19° from [110]": 5.2, "at 11° from [1−10]": 10, "normal to the ab plane": "over 50"}, "hole_density_of_states_mass_mₑ": 9.6, "effective_density_of_valence_states_at_300_K_per_cm3": 7.5e+20, "valence_top_at": "zone-boundary point k = (0.5, −0.5, 0)", "distance_to_the_next_valence_band_eV": 0.02}, "structure": {"cell": {"a": 5.668, "b": 9.519, "c": 11.425, "alpha": 103.23, "beta": 92.74, "gamma": 104.67}, "sites": [["C", "2i", 0.0269, 0.3483, 0.0474], ["C", "2i", 0.1466, 0.9027, 0.7706], ["C", "2i", 0.1598, 0.846, 0.6481], ["C", "2i", 0.2047, 0.7536, 0.0236], ["C", "2i", 0.2067, 0.8537, 0.1276], ["C", "2i", 0.2326, 0.2786, 0.6499], ["C", "2i", 0.2886, 0.5118, 0.6045], ["C", "2i", 0.3512, 0.0001, 0.8447], ["C", "2i", 0.3823, 0.8848, 0.6008], ["C", "2i", 0.4153, 0.3454, 0.762], ["C", "2i", 0.411, 0.0201, 0.3247], ["C", "2i", 0.4239, 0.9586, 0.202], ["C", "2i", 0.4751, 0.5891, 0.7144], ["H", "2i", 0.0246, 0.1297, 0.1912], ["H", "2i", -0.0012, 0.7706, 0.5903], ["H", "2i", 0.031, 0.8557, 0.1611], ["H", "2i", 0.0464, 0.2798, 0.673], ["H", "2i", 0.1039, 0.5152, 0.628], ["H", "2i", 0.2337, 0.1629, 0.6104], ["H", "2i", 0.237, 0.9916, 0.3614], ["H", "2i", 0.252, 0.5164, 0.8381], ["H", "2i", 0.3325, 0.5671, 0.5316], ["H", "2i", 0.337, 0.0445, 0.9395], ["H", "2i", 0.3385, 0.4082, 0.3075], ["H", "2i", 0.3752, 0.7425, 0.9881], ["H", "2i", 0.3633, 0.2891, 0.8336], ["H", "2i", 0.3961, 0.8394, 0.506], ["H", "2i", 0.3996, 0.6589, 0.2577], ["H", "2i", 0.4383, 0.4421, 0.1164], ["H", "2i", 0.4645, 0.7033, 0.7517], ["O", "2i", 0.01, 0.446, 0.1401], ["O", "2i", 0.2292, 0.331, 0.0134], ["O", "2i", 0.2935, 0.3597, 0.5601], ["N", "2i", 0.4229, 0.505, 0.8089]], "relaxed_in": "r²SCAN+rVV10", "starting_structure": "a measured one from the Crystallography Open Database"}, "ground_state": {"method": "r²SCAN+rVV10", "program": "dft", "energy_above_hull_meV_per_atom": 164, "magnetic_order": "none"}, "notes_on_the_results": {"notes": ["Holes, whose edge lies at the zone-boundary point k = (0.5, −0.5, 0): 5.18 mₑ at 19° from [110], 10.4 at 11° from [1−10] and 160 normal to the ab plane, with a harmonic mean of 10.1. Their density-of-states mass, with all bands and valleys, is 9.63 mₑ. At the edge's own wavevector, the next band lies 0.08 eV lower. Among the states within 0.1 eV of the edge, that vertical distance falls to about 0.02 eV.", "The remaining notes are on the crystal's structure and ground state.", "Its volume ends 6% smaller than in the measured structure from which it began. The calculation leaves out thermal and zero-point expansion."], "on_the_method": {"known_error": "We have no test on crystals of molecules or on bands as narrow as its electrons' and holes', whose masses depend strongly on the functional, and whose real carriers often hop as small polarons."}}, "run_times": {"this_property": ["r²SCAN+rVV10 single point with band energies, 5 runs (68 atoms, 16 k-points): from 9 s (bands at 1 k-point) to 68 s (bands at 320 k-points) on 16 vCPUs, summing to 2.6 min.", "BoltzTraP2, band interpolation and Boltzmann transport (68 atoms, 8 bands, 316 irreducible k-points): 5 s on 4 vCPUs (AMD EPYC).", "Together these used 42 vCPU-minutes."]}}